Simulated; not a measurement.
{"formula": "Ca2TaN3", "space_group": "Cmc2_1", "property": "infrared spectrum", "method": {"name": "r²SCAN, from the harmonic vibrations at Γ and the Born charges", "program": "dft", "known_error": "In our tests of r²SCAN on 200 measured infrared and Raman lines of 41 crystals, half of the frequencies were within 1.6% and nine in ten within 7%, soft ones worst, but no intensity was compared with a measurement."}, "notes": ["By symmetry, the optical modes are 8A2, seen in Raman spectra alone; and 9A1 + 7B1 + 9B2, seen in both Raman and infrared spectra.", "Only a few kinds of bond are examined in naming a mode's motion, so it may also stretch others.", "The lines are at their harmonic, transverse frequencies. Stability away from Γ wasn't calculated. Intensities are areas, averaged over directions and for a mole of the formula as it's written. A relative one has the largest as 100, and is null where symmetry forbids the line. Brackets give the direction of the field that is absorbed. Only the main shares of the kinetic energy are given.", "The values leave out spin–orbit coupling.", "The remaining notes are on the crystal's structure and ground state.", "The gap in r²SCAN is typically 20 to 30% too narrow, by our tests.", "With spin–orbit coupling a gap in r²SCAN is usually too narrow, so it needn't be nearer the real one than the gap without."], "structure": {"cell": {"a": 11.34, "b": 6.696, "c": 5.123}, "sites": [["Ca", "8b", 0.1648, 0.1637, 0], ["Ta", "4a", 0, 0.3408, 0.4668], ["N", "4a", 0, 0.3747, 0.0876], ["N", "8b", 0.1428, 0.1914, 0.5249]], "relaxed_in": "r²SCAN", "starting_structure": "a calculated one from the Alexandria database"}, "values": {"infrared_active_lines": 25, "strongest_line_cm-1": 674, "its_intensity_km_per_mol": 1698, "total_intensity_km_per_mol": 6476, "highest_polar_longitudinal_frequency_cm-1": 854, "lines": [{"frequency_cm-1": 143, "symmetry": "A2", "relative_intensity": null, "raman_active": true, "kinetic_energy": "Ta 82%"}, {"frequency_cm-1": 155, "symmetry": "A1 (∥ c)", "relative_intensity": 0, "raman_active": true, "kinetic_energy": "Ta 62%, Ca 26%"}, {"frequency_cm-1": 177, "symmetry": "B2 (∥ b)", "relative_intensity": 0, "raman_active": true, "kinetic_energy": "Ta 63%, Ca 29%"}, {"frequency_cm-1": 181, "symmetry": "B2 (∥ b)", "relative_intensity": 2, "raman_active": true, "kinetic_energy": "Ca 49%, Ta 43%"}, {"frequency_cm-1": 184, "symmetry": "A2", "relative_intensity": null, "raman_active": true, "kinetic_energy": "Ca 83%, N 16%"}, {"frequency_cm-1": 188, "symmetry": "A1 (∥ c)", "relative_intensity": 9, "raman_active": true, "kinetic_energy": "Ca 63%, Ta 35%"}, {"frequency_cm-1": 205, "symmetry": "B1 (∥ a)", "relative_intensity": 1, "raman_active": true, "kinetic_energy": "Ca 95%"}, {"frequency_cm-1": 220, "symmetry": "A2", "relative_intensity": null, "raman_active": true, "kinetic_energy": "Ca 95%"}, {"frequency_cm-1": 230, "symmetry": "B1 (∥ a)", "relative_intensity": 4, "raman_active": true, "kinetic_energy": "Ca 80%"}, {"frequency_cm-1": 233, "symmetry": "A2", "relative_intensity": null, "raman_active": true, "kinetic_energy": "Ca 85%"}, {"frequency_cm-1": 244, "symmetry": "B2 (∥ b)", "relative_intensity": 3, "raman_active": true, "kinetic_energy": "Ca 91%"}, {"frequency_cm-1": 247, "symmetry": "A1 (∥ c)", "relative_intensity": 1, "raman_active": true, "kinetic_energy": "Ca 82%, Ta 17%"}, {"frequency_cm-1": 276, "symmetry": "B2 (∥ b)", "relative_intensity": 3, "raman_active": true, "kinetic_energy": "Ca 88%"}, {"frequency_cm-1": 276, "symmetry": "A1 (∥ c)", "relative_intensity": 1, "raman_active": true, "kinetic_energy": "Ca 97%"}, {"frequency_cm-1": 279, "symmetry": "B1 (∥ a)", "relative_intensity": 2, "raman_active": true, "kinetic_energy": "Ca 86%"}, {"frequency_cm-1": 304, "symmetry": "A2", "relative_intensity": null, "raman_active": true, "kinetic_energy": "N 85%"}, {"frequency_cm-1": 319, "symmetry": "B1 (∥ a)", "relative_intensity": 2, "raman_active": true, "kinetic_energy": "N 95%"}, {"frequency_cm-1": 328, "symmetry": "A1 (∥ c)", "relative_intensity": 36, "raman_active": true, "kinetic_energy": "N 88%"}, {"frequency_cm-1": 376, "symmetry": "B2 (∥ b)", "relative_intensity": 0, "raman_active": true, "kinetic_energy": "N 86%"}, {"frequency_cm-1": 388, "symmetry": "B1 (∥ a)", "relative_intensity": 11, "raman_active": true, "kinetic_energy": "N 95%"}, {"frequency_cm-1": 389, "symmetry": "A2", "relative_intensity": null, "raman_active": true, "kinetic_energy": "N 89%"}, {"frequency_cm-1": 416, "symmetry": "B2 (∥ b)", "relative_intensity": 12, "raman_active": true, "kinetic_energy": "N 89%"}, {"frequency_cm-1": 426, "symmetry": "A2", "relative_intensity": null, "raman_active": true, "kinetic_energy": "N 96%"}, {"frequency_cm-1": 437, "symmetry": "A1 (∥ c)", "relative_intensity": 0, "raman_active": true, "kinetic_energy": "N 95%"}, {"frequency_cm-1": 446, "symmetry": "B1 (∥ a)", "relative_intensity": 11, "raman_active": true, "kinetic_energy": "N 93%"}, {"frequency_cm-1": 527, "symmetry": "A1 (∥ c)", "relative_intensity": 23, "raman_active": true, "kinetic_energy": "N 93%", "motion": "stretches Ta–N"}, {"frequency_cm-1": 589, "symmetry": "B2 (∥ b)", "relative_intensity": 27, "raman_active": true, "kinetic_energy": "N 92%", "motion": "stretches Ta–N"}, {"frequency_cm-1": 655, "symmetry": "B2 (∥ b)", "relative_intensity": 72, "raman_active": true, "kinetic_energy": "N 94%", "motion": "stretches Ta–N"}, {"frequency_cm-1": 671, "symmetry": "A2", "relative_intensity": null, "raman_active": true, "kinetic_energy": "N 91%", "motion": "stretches Ta–N"}, {"frequency_cm-1": 671, "symmetry": "A1 (∥ c)", "relative_intensity": 55, "raman_active": true, "kinetic_energy": "N 96%", "motion": "stretches Ta–N"}, {"frequency_cm-1": 674, "symmetry": "B1 (∥ a)", "relative_intensity": 100, "raman_active": true, "kinetic_energy": "N 91%", "motion": "stretches Ta–N"}, {"frequency_cm-1": 813, "symmetry": "A1 (∥ c)", "relative_intensity": 2, "raman_active": true, "kinetic_energy": "N 98%", "motion": "stretches Ta–N"}, {"frequency_cm-1": 854, "symmetry": "B2 (∥ b)", "relative_intensity": 0, "raman_active": true, "kinetic_energy": "N 100%", "motion": "stretches Ta–N"}]}, "ground_state": {"method": "r²SCAN", "program": "dft", "energy_above_hull_meV_per_atom": 0, "magnetic_order": "none"}, "notes_on_the_results": {"notes": ["The Born charges, as means over directions and each element's atoms, are 2.27 for Ca, 3.60 for Ta and −2.71 for N. A line's dipole needn't follow from the mean Born charges, since their principal values run from −4.70 to −1.14 for N."]}, "run_times": {"this_property": ["r²SCAN DFPT Γ-point phonons, permittivity and Born charges with their ground state (12 atoms, 48 k-points, further k-points of its own for the field's response): 22 s on 16 vCPUs (AMD EPYC)."]}}